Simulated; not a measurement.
{"fragment": "Al(CH3CH(CH2)CH3)(acac)", "formula": "AlC9H16O2", "abbreviations": {"CH3CH(CH2)CH3": "isobutyl, C4H9", "acac": "acetylacetonate, C5H7O2"}, "face": "RuAl(110)", "about": "Part of a network of reactions for the thermal atomic layer deposition of RuAl on itself. The slab was cut from the crystal at rev-vdW-DF2's lattice (a = 2.993 Å), and is 6.3 Å thick, with its lowest 50% of atoms held and Al and Ru outermost. In rev-vdW-DF2 its surface energy is 42% above that of the lowest face that was tried, (100), at chemical potentials midway between those of the film's equilibria with its two neighbouring solids. In rev-vdW-DF2's tests of this slab with Cl, CO and an adatom, a finer k-mesh than the energies' moved an energy of adsorption by up to 0.007 eV (0.4%), a wider cell (where the site was the same) by 0.01 eV (0.6%), and more held layers by 0.05 eV (2.7%), where the percentages are of those energies' mean size. The clean slab has no moment in rev-vdW-DF2, but r²SCAN+rVV10 has a magnetic state that is 1 meV an atom lower, which isn't used.", "method": "Plane-wave PAW DFT. rev-vdW-DF2 made the structures and vibrations, from starts that learned potentials proposed, and r²SCAN+rVV10, optB88-vdW and RPBE are single points on those structures. optB88-vdW is close kin to rev-vdW-DF2, so their agreement shows little, and RPBE has no dispersion, so it binds large fragments too weakly. A star marks what is adsorbed. Each fragment is alone in its cell on a clean face, where a film that grows is crowded and rough. Energies are electronic, with no zero-point energy unless they say so. The slab is Al56Ru56, with its lowest 56 atoms held, in a cell of 1.77 nm² by 25 Å, with a dipole correction. Its k-mesh is 2×2 shifted for structures and 3×3 shifted for energies, which are extrapolated from a Gaussian smearing of 0.2 eV. Each energy had a search for lower electronic states. rev-vdW-DF2's also tested for a magnet, and the other methods have spin only where it found one. Free molecules and solids were relaxed in rev-vdW-DF2 too, in cells and meshes of their own, and each method has one cutoff for them and the slab. Atoms count as bonded within 1.22 times the sum of their covalent radii plus 0.1 Å, and hollows of different stacking aren't told apart. Wavenumbers are with the slab held still, so by the reduced mass the stretch of a bond to one of its atoms is too low, by up to about half where that atom is much the lighter.", "search": "The learned potential PET-MAD relaxed 112 starts, which were made by docking it at random sites. It then tried 96 changes to the lowest. Another learned potential relaxed 144 more starts. DFT relaxed 4 of the proposed structures.", "known_errors": ["Against 9 binding energies of H, O and small molecules on Ru, Rh and Ir, derived from measurements, the mean absolute error was 0.33 eV (29% of the mean size) in rev-vdW-DF2, 0.49 (43%) in r²SCAN+rVV10, 0.33 (29%) in optB88-vdW and 0.29 (25%) in RPBE. In rev-vdW-DF2, all of them were too strong. RPBE's error is mostly that of NH₃ and two alkanes, which it binds too weakly or not at all. In rev-vdW-DF2, 7 differences between them of over 0.2 eV (0.61 on average) were 25% off, and 100% had the right sign. So rev-vdW-DF2 missed our pass mark (0.2 eV and 25%, with differences under 50% off and 85% right in sign). Trends between faces are barely tested. No measured case had a halogen, a precursor or a large ligand, or was on Mo or a compound.", "In all 26 whole reactions that were checked against tabulated enthalpies (of metal halides, carbonyls and RuO₄), all four methods put the way from the gaseous precursor to the film too far uphill, by a mean 1.6 to 1.9 eV a molecule (47% to 57% of the mean size). Their spread doesn't show this error, and how it's shared among the steps is unknown.", "A random 75 early fragments were searched again, about three times as hard and from another seed. In rev-vdW-DF2 that found a state over 0.1 eV lower (3% of a mean formation energy) in 6 of them, by at most 0.8 eV. The larger ones among them had had about 50 to 65 starts on PET-MAD, where later ones have 112."], "first_starts_that_became_something_else_on_PET-MAD": {"Al(CH3C(O)CC(CH3)O)(CH3CH(CH2)CH3)* + H*": 2, "AlO(CH3CH(CH2)CH3)(CH3C(O)CCCH2)* + 2 H*": 1}, "formation_energy_eV": {"reaction": "Al(solid) + 9 CH4(g) + 2 H2O(g) → Al(CH3CH(CH2)CH3)(acac)* + 12 H2(g)", "rev-vdW-DF2": 3.64, "r²SCAN+rVV10": 4.19, "optB88-vdW": 3.38, "RPBE": 7.71, "range": "4.33 eV, 92% of their mean size (0.81 eV without RPBE)", "signs": "agree"}, "in_rev-vdW-DF2": {"bonded": "Al to 2 Al and 1 Ru; H to 1 Ru (×2); C to 1 Ru (×3); O to 1 Al (×2)", "bonds_to_the_slab_Å": {"Al1–Ru(s)": [2.48], "Al1–Al(s)": [2.81, 2.83], "H18–Ru(s)": [1.96], "C19–Ru(s)": [2.35], "O20–Al(s)": [1.97], "C21–Ru(s)": [2.18], "C23–Ru(s)": [2.33], "H26–Ru(s)": [1.95], "O28–Al(s)": [1.95]}, "own_bonds_Å": {"Al1–C2": 1.97, "C2–C5": 1.54, "C5–C7": 1.53, "C5–C11": 1.53, "C15–H18": 1.15, "C15–C19": 1.5, "Al1–O20": 1.88, "C19–O20": 1.41, "C19–C21": 1.42, "C21–C23": 1.42, "C23–C24": 1.5, "C24–H26": 1.15, "Al1–O28": 1.89, "C23–O28": 1.41}, "bader_charge_e": -0.48, "bader_charges_e": {"Al1": 2.23, "C2": -0.65, "C5": 0.09, "C7": 0.01, "C11": 0.03, "C15": -0.01, "C19": 0.36, "O20": -1.41, "C21": -0.09, "C23": 0.37, "C24": -0.01, "O28": -1.41}, "work_function_eV": {"clean": 4.91, "with_it": 4.29}, "d_band_centre_of_the_bonded_atoms_when_clean_eV": -0.83, "largest_move_of_a_slab_atom_Å": 0.33, "poses_and_their_eV_above_it_on_the_structures_mesh": [["Al to 2 Al and 1 Ru; H to 1 Ru (×2); C to 1 Ru (×3); O to 1 Al (×2)", 0.0], ["Al to 2 Al and 1 Ru; H to 1 Ru (×2); C to 1 Ru (×3); O to 1 Al (×2)", 0.08], ["Al to 2 Al and 1 Ru; C to 1 Al and 1 Ru; O to 1 Al (×2); C to 1 Ru (×2)", 0.12], ["Al to 2 Al and 1 Ru; C to 1 Ru (×3); O to 1 Ru; O to 1 Al", 0.19]], "structure_Å": "Al1 0.00 0.00 2.14; C2 -0.34 0.96 3.83; H3 0.30 0.48 4.61; H4 -1.38 0.80 4.15; C5 -0.03 2.46 3.78; H6 -0.70 2.92 3.02; C7 1.41 2.75 3.35; H8 2.14 2.20 3.97; H9 1.65 3.82 3.39; H10 1.60 2.42 2.29; C11 -0.32 3.15 5.12; H12 0.34 2.75 5.91; H13 -1.36 2.98 5.43; H14 -0.15 4.23 5.06; C15 -0.17 -4.17 2.61; H16 -0.78 -3.91 3.49; H17 0.55 -4.95 2.87; H18 -0.96 -4.62 1.92; C19 0.51 -2.92 2.11; O20 -0.39 -1.84 2.03; C21 1.88 -2.70 2.44; H22 2.43 -3.50 2.94; C23 2.56 -1.51 2.08; C24 3.96 -1.29 2.59; H25 3.91 -0.62 3.47; H26 4.67 -0.70 1.91; H27 4.45 -2.23 2.86; O28 1.86 -0.29 1.98; Al(s) -0.65 -1.83 0.08; Al(s) 1.87 -0.05 0.05; Ru(s) -0.62 0.76 -0.14; Ru(s) -0.57 -4.50 0.01; Ru(s) 1.95 -2.83 0.26; Ru(s) 4.37 -1.02 0.01"}, "run_times": ["a search for a fragment's poses with the learned potential PET-MAD (140 atoms): 1,597 s on 16 vCPUs (Intel Xeon).", "relaxations with a learned potential, and not DFT (140 atoms): 33 s on one shared H100.", "rev-vdW-DF2 relaxation of a slab, 5 runs (112 to 140 atoms): 59 to 1,244 s each on 16 vCPUs (AMD EPYC, Intel Xeon).", "rev-vdW-DF2 single point on a slab, with a search for lower electronic states, 3 runs (112 to 140 atoms): 43 to 1,185 s each on 16 vCPUs (AMD EPYC, Intel Xeon).", "r²SCAN+rVV10 single point on a slab, with a search for lower electronic states, 2 runs (112 to 140 atoms): 177 to 284 s each on 16 vCPUs (AMD EPYC).", "optB88-vdW single point on a slab, with a search for lower electronic states, 2 runs (112 to 140 atoms): 103 to 302 s each on 16 vCPUs (AMD EPYC, Intel Xeon).", "RPBE single point on a slab, with a search for lower electronic states, 2 runs (112 to 140 atoms): 69 to 74 s each on 16 vCPUs (AMD EPYC).", "rev-vdW-DF2 force constants of an adsorbate by finite differences in the DFT code, 5 runs (140 atoms): 990 to 3,145 s each on 16 vCPUs (AMD EPYC, Intel Xeon)."]}